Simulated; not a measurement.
{"material": "amorphous SiO₂/largely crystalline HfO₂ with an oxide layer of 50% La and 50% Ra", "family": "dipole layers between amorphous silica and largely crystalline hafnia", "design": {"dopant": "La", "codopant": "Ra", "share": 50}, "added_cations_1e14_per_cm2": {"La": 3.63, "Ra": 3.63}, "method": "Learned potentials made this structure. NEP89 quenched the two films, and PET-MAD relaxed them, and then, with every mass set to 25 u, melted the middle of the stack at 5000 K, held it at 3200 K for 4.5 ps, cooled it to 1400 K in 9 ps and then to 100 K, and relaxed it. r²SCAN at 500 eV (PAW, Γ point, dipole correction) then relaxed it for up to 12 steps, towards 0.12 eV/Å. Atoms tagged 0 stayed where the potentials put them, and those tagged 2 moved as one body. The undoped stacks' and crystalline oxides' values were calculated beforehand in the DFT code, with the same PAW files. A threshold shift is the vacuum step of a blank, which is the same stack with a layer of HfO₂, less this stack's.", "check_against_measurements": "This method missed its check: for six elements, differences between mean shifts were 0.32 V off, where 0.25 was allowed and predicting no change gives 0.44. That supports a large change's direction, and not its size. The other quantities are unchecked. No measured shift was compared for Ra.", "limits": "There is no silicon channel, gate metal or fixed charge, and the layer was put at the interface by hand. The potentials have no explicit long-range electrostatics. PET-MAD's energies favour large dipoles more than r²SCAN's do, so it probably exaggerates differences between layers. The slab's free faces can set its gap. The melt's height is fixed by an assumed volume for each oxide, which the added thickness mostly repeats.", "note": "This is one small glass. Its step scatters from glass to glass by 0.6 to 1.2 V, depending on the layer, so only the mean of many is a prediction. A state's shares are as the DFT code divides it among the atoms, and another division would give other shares.", "zero_of_the_shifts": "The blank only adds HfO₂ to HfO₂, which should shift nothing, yet its vacuum step lies 0.26 ± 0.05 V from that of the stack with no layer, for an unknown cause. So the zero of these shifts is unsure by about that much, and those from the blank were mostly more negative than the measured ones.", "threshold_shift_of_all_cells_V": {"mean": -1.103, "standard_error": 0.084, "cells": 127, "mean_from_the_stack_with_no_layer": -0.842}, "r2SCAN": {"vacuum_step_hafnia_less_silica_eV": 0.085, "slab_gap_eV": 3.002, "highest_filled_state_shares": {"Si": 0.0, "O": 0.95, "Hf": 0.04, "Ra": 0.0, "La": 0.0}, "lowest_empty_state_shares": {"Si": 0.04, "O": 0.29, "Hf": 0.0, "Ra": 0.01, "La": 0.66}, "threshold_shift_V": -1.69, "largest_force_left_eV_per_angstrom": 0.097, "dopants": {"La": {"effective_coordination_number": 4.66, "oxygen_bond_angstrom": 2.362, "share_of_its_oxygens_on_Si": 0.5, "share_of_its_oxygens_on_Hf": 0.5}, "Ra": {"effective_coordination_number": 6.82, "oxygen_bond_angstrom": 2.872, "share_of_its_oxygens_on_Si": 0.08, "share_of_its_oxygens_on_Hf": 0.92}}, "Si_O_Si_bridges": 43, "oxygens_on_one_Si": 10, "O_O_bonds": 0}, "structure_from_the_learned_potentials": {"cell_angstrom": [10.5, 10.5, 30.0], "elements": "Si Si O O Si O O Si O Si Si Si O O O O Si Si O O O O Si O O O O O Si O Si O O O O O Si O Si O Si O O O O O O O O O Si O Si Si Si Si O Si O O O O O Si Si O O O O O O Si O Hf O Hf O O O O O O O O O Hf O Hf Hf O O O O O O Hf Hf O Hf Hf O O O O O O Hf Hf O Hf Hf Hf O O Hf O Hf O O Hf O Hf O O Hf Hf O Hf O O O O O O Hf O O O O Hf O Hf O O O Ra La O La La O Ra O La O O O Ra O Ra O O", "tags": "011000010001101000101101010110100101011010111000000101110001111011010101222121111121211212211212111121122221112122212222222212112221112211221111111111111111111111", "positions_angstrom": [[4.136, 7.156, 6.417], [9.375, 1.17, 12.998], [7.744, 3.74, 11.316], [8.192, 3.64, 8.735], [0.783, 10.255, 6.069], [3.46, 0.611, 9.101], [5.888, 6.121, 8.636], [3.242, 0.162, 13.319], [10.328, 5.417, 8.014], [1.398, 2.364, 6.563], [1.23, 7.497, 5.988], [0.036, 8.769, 12.399], [10.399, 8.189, 13.895], [1.045, 3.868, 6.139], [3.107, 2.693, 10.498], [9.166, 0.664, 8.934], [3.33, 0.616, 7.494], [4.938, 7.411, 9.032], [4.874, 10.463, 13.423], [4.761, 0.127, 6.955], [6.143, 2.884, 13.052], [8.762, 3.551, 16.704], [5.347, 4.935, 7.614], [3.069, 0.222, 11.685], [4.253, 4.158, 8.523], [10.069, 10.329, 12.412], [7.31, 9.97, 7.17], [1.402, 6.563, 9.926], [8.642, 7.03, 10.588], [4.71, 5.647, 6.298], [8.861, 3.987, 10.152], [0.608, 2.029, 7.944], [0.932, 1.259, 5.434], [1.081, 0.886, 10.209], [3.703, 7.352, 7.976], [4.844, 4.684, 11.064], [5.804, 9.42, 7.238], [5.729, 2.324, 10.406], [2.791, 5.606, 13.73], [8.168, 1.87, 6.789], [10.442, 1.609, 9.341], [9.794, 10.191, 6.665], [1.011, 2.818, 15.478], [7.926, 1.223, 11.932], [2.408, 9.546, 14.15], [0.265, 6.257, 5.545], [1.03, 7.616, 7.618], [5.348, 8.243, 6.17], [2.071, 10.156, 7.087], [5.714, 8.797, 8.742], [7.937, 3.423, 7.162], [10.04, 2.898, 10.257], [8.584, 0.428, 7.412], [2.673, 1.117, 10.414], [4.475, 3.486, 10.072], [2.406, 7.261, 11.009], [6.418, 3.913, 6.985], [10.377, 4.962, 6.452], [2.784, 7.264, 5.56], [3.979, 7.568, 10.436], [9.239, 5.498, 10.602], [2.039, 4.17, 13.517], [4.367, 5.468, 14.126], [0.256, 6.779, 8.783], [6.802, 2.453, 11.654], [7.076, 7.132, 11.015], [2.973, 2.084, 6.864], [9.37, 7.54, 9.212], [0.846, 8.879, 5.218], [2.147, 6.484, 14.923], [8.918, 4.305, 6.207], [1.44, 2.72, 13.938], [3.607, 0.242, 24.718], [10.227, 7.24, 23.254], [6.093, 1.99, 22.954], [8.921, 1.832, 20.507], [6.091, 5.489, 22.962], [5.03, 7.196, 21.105], [9.821, 5.67, 18.761], [7.839, 6.491, 15.51], [10.144, 7.06, 21.132], [5.626, 3.193, 16.311], [0.842, 8.988, 22.962], [7.193, 5.228, 17.909], [0.84, 5.49, 22.968], [8.732, 8.345, 15.511], [3.188, 2.317, 19.883], [2.314, 1.991, 24.346], [5.052, 2.084, 20.481], [8.856, 3.739, 24.723], [8.816, 1.995, 22.759], [4.438, 5.518, 18.652], [0.009, 0.512, 21.034], [3.569, 1.997, 22.762], [7.29, 2.947, 19.875], [10.227, 3.74, 23.251], [1.521, 1.325, 19.771], [1.972, 1.088, 17.733], [1.334, 8.282, 15.424], [8.942, 5.506, 16.932], [6.092, 8.989, 22.959], [9.969, 3.667, 21.104], [10.248, 2.001, 18.957], [3.568, 8.988, 22.766], [3.605, 3.739, 24.721], [8.814, 5.489, 22.766], [2.313, 5.488, 24.351], [3.866, 8.841, 20.66], [4.883, 0.199, 21.149], [6.656, 10.33, 18.205], [2.313, 8.988, 24.35], [3.667, 5.624, 20.432], [8.856, 0.242, 24.713], [8.854, 7.24, 24.724], [7.562, 8.988, 24.347], [4.977, 4.01, 21.123], [10.23, 0.24, 23.246], [6.414, 3.738, 24.772], [3.564, 5.489, 22.764], [7.564, 1.991, 24.343], [3.604, 7.239, 24.719], [4.98, 0.24, 23.248], [6.417, 0.242, 24.772], [1.164, 3.738, 24.778], [0.298, 5.329, 20.412], [7.562, 5.488, 24.349], [10.229, 7.081, 16.358], [6.973, 3.146, 17.744], [1.167, 0.241, 24.772], [1.164, 7.242, 24.782], [6.414, 7.24, 24.775], [9.255, 8.056, 11.681], [2.435, 10.016, 19.688], [2.02, 4.656, 19.848], [4.976, 3.739, 23.247], [8.816, 8.986, 22.764], [5.052, 10.434, 16.569], [4.923, 9.163, 18.871], [0.842, 1.992, 22.959], [4.977, 7.238, 23.248], [2.553, 7.352, 20.332], [3.448, 10.165, 17.718], [7.955, 0.206, 19.689], [7.632, 8.854, 17.17], [5.477, 1.597, 18.612], [5.35, 6.969, 16.697], [6.685, 9.338, 12.131], [7.569, 1.246, 17.054], [6.202, 1.326, 14.99], [10.02, 1.432, 16.571], [1.428, 8.478, 11.59], [3.066, 3.639, 17.216], [8.67, 1.121, 14.428], [6.098, 5.306, 12.713], [2.677, 6.334, 12.285], [10.326, 9.615, 16.124], [7.384, 8.914, 14.042], [7.307, 5.8, 20.542], [2.595, 8.609, 16.98], [10.352, 8.771, 19.347], [0.103, 2.269, 13.032], [2.687, 1.644, 13.815]]}, "structure_after_r2SCAN": {"cell_angstrom": [10.5, 10.5, 30.0], "elements": "Si Si O O Si O O Si O Si Si Si O O O O Si Si O O O O Si O O O O O Si O Si O O O O O Si O Si O Si O O O O O O O O O Si O Si Si Si Si O Si O O O O O Si Si O O O O O O Si O Hf O Hf O O O O O O O O O Hf O Hf Hf O O O O O O Hf Hf O Hf Hf O O O O O O Hf Hf O Hf Hf Hf O O Hf O Hf O O Hf O Hf O O Hf Hf O Hf O O O O O O Hf O O O O Hf O Hf O O O Ra La O La La O Ra O La O O O Ra O Ra O O", "tags": "011000010001101000101101010110100101011010111000000101110001111011010101222121111121211212211212111121122221112122212222222212112221112211221111111111111111111111", "positions_angstrom": [[4.136, 7.156, 6.417], [9.415, 1.18, 12.892], [7.791, 3.764, 11.294], [8.192, 3.64, 8.735], [0.783, 10.255, 6.069], [3.46, 0.611, 9.101], [5.888, 6.121, 8.636], [3.228, 0.077, 13.253], [10.328, 5.417, 8.014], [1.398, 2.364, 6.563], [1.23, 7.497, 5.988], [0.03, 8.767, 12.292], [10.398, 8.055, 13.719], [1.045, 3.868, 6.139], [3.149, 2.691, 10.504], [9.166, 0.664, 8.934], [3.33, 0.616, 7.494], [4.938, 7.411, 9.032], [4.857, 10.383, 13.331], [4.761, 0.127, 6.955], [6.186, 2.817, 12.968], [8.781, 3.442, 16.492], [5.347, 4.935, 7.614], [3.066, 0.17, 11.621], [4.253, 4.158, 8.523], [10.146, 10.336, 12.377], [7.31, 9.97, 7.17], [1.408, 6.521, 9.893], [8.612, 7.072, 10.506], [4.71, 5.647, 6.298], [8.891, 4.03, 10.13], [0.608, 2.029, 7.944], [0.932, 1.259, 5.434], [1.084, 0.908, 10.198], [3.703, 7.352, 7.976], [4.92, 4.676, 11.083], [5.804, 9.42, 7.238], [5.784, 2.336, 10.321], [2.804, 5.546, 13.641], [8.168, 1.87, 6.789], [10.442, 1.624, 9.343], [9.794, 10.191, 6.665], [1.039, 2.836, 15.359], [8.004, 1.238, 11.787], [2.402, 9.426, 14.029], [0.265, 6.257, 5.545], [1.03, 7.616, 7.618], [5.348, 8.243, 6.17], [2.071, 10.156, 7.087], [5.714, 8.797, 8.742], [7.937, 3.423, 7.162], [10.079, 2.952, 10.211], [8.584, 0.428, 7.412], [2.678, 1.129, 10.41], [4.514, 3.502, 10.089], [2.398, 7.264, 10.967], [6.418, 3.913, 6.985], [10.377, 4.962, 6.452], [2.784, 7.264, 5.56], [3.969, 7.584, 10.407], [9.252, 5.55, 10.555], [2.157, 4.08, 13.343], [4.388, 5.496, 14.045], [0.256, 6.779, 8.783], [6.859, 2.449, 11.567], [7.052, 7.141, 10.924], [2.973, 2.084, 6.864], [9.347, 7.546, 9.116], [0.846, 8.879, 5.218], [2.09, 6.334, 14.846], [8.918, 4.305, 6.207], [1.479, 2.688, 13.833], [3.783, 0.02, 24.525], [10.403, 7.018, 23.062], [6.269, 1.769, 22.761], [8.969, 1.632, 20.343], [6.267, 5.268, 22.769], [5.157, 7.017, 20.912], [9.918, 5.482, 18.523], [7.862, 6.382, 15.207], [10.321, 6.83, 20.937], [5.679, 3.1, 16.149], [1.018, 8.766, 22.769], [7.276, 5.172, 17.685], [1.015, 5.269, 22.775], [8.69, 8.266, 15.353], [3.117, 2.138, 19.788], [2.49, 1.769, 24.153], [4.942, 1.872, 20.364], [9.032, 3.517, 24.53], [8.992, 1.774, 22.566], [4.649, 5.227, 18.55], [0.077, 0.286, 20.846], [3.745, 1.776, 22.569], [7.534, 2.871, 19.628], [10.403, 3.518, 23.058], [1.502, 1.092, 19.58], [1.998, 0.928, 17.541], [1.292, 8.149, 15.299], [8.973, 5.381, 16.71], [6.268, 8.767, 22.766], [10.179, 3.411, 20.909], [10.245, 1.762, 18.758], [3.744, 8.766, 22.573], [3.781, 3.518, 24.528], [8.99, 5.267, 22.573], [2.489, 5.267, 24.158], [3.958, 8.633, 20.469], [5.005, -0.033, 20.962], [6.66, 10.234, 18.071], [2.489, 8.767, 24.157], [3.805, 5.429, 20.271], [9.032, 0.021, 24.52], [9.03, 7.018, 24.532], [7.738, 8.767, 24.154], [5.103, 3.781, 20.954], [10.406, 0.019, 23.053], [6.59, 3.517, 24.579], [3.74, 5.267, 22.572], [7.74, 1.769, 24.15], [3.78, 7.017, 24.526], [5.156, 0.019, 23.055], [6.593, 0.02, 24.579], [1.34, 3.517, 24.585], [0.4, 5.108, 20.179], [7.738, 5.267, 24.156], [10.209, 7.029, 16.224], [7.019, 3.072, 17.601], [1.343, 0.019, 24.58], [1.34, 7.02, 24.589], [6.59, 7.019, 24.582], [9.217, 8.163, 11.526], [2.5, 9.829, 19.504], [2.144, 4.543, 19.576], [5.152, 3.518, 23.054], [8.992, 8.764, 22.571], [5.035, 10.367, 16.421], [4.972, 9.012, 18.659], [1.018, 1.77, 22.766], [5.153, 7.016, 23.056], [2.693, 7.152, 20.102], [3.446, 10.001, 17.55], [7.96, 0.021, 19.542], [7.594, 8.742, 16.988], [5.52, 1.535, 18.504], [5.325, 6.848, 16.616], [6.62, 9.347, 12.006], [7.593, 1.152, 16.923], [6.23, 1.232, 14.896], [10.066, 1.354, 16.402], [1.409, 8.492, 11.457], [3.12, 3.498, 17.129], [8.686, 1.155, 14.298], [6.215, 5.232, 12.833], [2.65, 6.349, 12.24], [10.293, 9.53, 15.921], [7.419, 8.983, 13.886], [7.443, 5.587, 20.349], [2.579, 8.447, 16.823], [10.404, 8.51, 19.076], [0.143, 2.28, 12.909], [2.674, 1.548, 13.756]]}, "run_times": ["melt and quench of 2 cells with the learned potential PET-MAD, 64 runs (162 atoms): 2,928 to 5,736 s each on 4 vCPUs (AMD EPYC, Intel Xeon).", "r²SCAN relaxation, 128 runs (162 atoms): 255 to 2,929 s each on 16 vCPUs (AMD EPYC, Intel Xeon).", "HSE06 single point, 4 runs (162 atoms): 498 to 577 s each on 16 vCPUs (AMD EPYC)."]}